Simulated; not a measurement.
{"formula": "NiPd3Si4", "space_group": "P2_1/m", "property": "surface energy and work function", "of": {"face": "(1 0 0)", "terminations": ["half a plane of Si, with Si at 0.69 Å, Si at 0.80 Å and Ni2Pd2 at 1.66 Å beneath it as cut", "half a plane of Si, with Si at 0.08 Å and 4 Pd at 1.08 Å beneath it as cut"]}, "method": {"name": "r²SCAN on a slab", "program": "dft", "known_error": "In our r²SCAN tests, work functions were 0.2 eV too low on average and up to 0.7 (37 faces of 16 crystals), and five elements' mean surface energies within 21% of measurement; compounds' are untested."}, "notes": ["The slab has no spin, so any moment that Ni would take up at the face is left out.", "The surface stress is rough: in our test on one face of a metal, it went from 0.8 to 1.9 N/m with the mesh and the thickness.", "The cut leaves half of one plane on each side, and a face that ends in a whole plane can have very different values.", "The cut breaks 24.3 Pd–Si (2.37 to 2.63 Å), 4.9 Ni–Pd (2.81 to 2.83 Å), 4.9 Ni–Si (2.34 to 2.46 Å) and 4.9 Pd–Pd (2.82 to 2.84 Å) bonds per nm², for the two new faces together.", "The slab's two sides differ, so its energy and stress are their means, and any pair of numbers is in the order of the terminations.", "The slab is bare and stoichiometric. A learned potential (PET-OMat) chose its cut and starting positions, from which r²SCAN relaxed it, with its middle held. A reconstruction may have been missed, and no other thickness was tried."], "values": {"mean_surface_energy_J_per_m2": 1.76, "work_function_eV": [4.85, 4.84], "mean_tensile_surface_stress_averaged_over_directions_N_per_m": 2.1, "outer_atoms_move_out_from_slab_middle_A": [{"Si": -0.25}, {"Si": -0.34}]}, "structure": {"cell": {"a": 5.471, "b": 3.431, "c": 12.009, "beta": 90.19}, "sites": [["Ni", "2e", 0.0029, 0.25, 0.1501], ["Pd", "2e", 0.0065, 0.25, 0.6601], ["Pd", "2e", 0.501, 0.25, 0.0936], ["Pd", "2e", 0.5048, 0.25, 0.5995], ["Si", "2e", 0.1565, 0.25, 0.9619], ["Si", "2e", 0.1767, 0.25, 0.463], ["Si", "2e", 0.6821, 0.25, 0.2787], ["Si", "2e", 0.6971, 0.25, 0.7975]], "relaxed_in": "r²SCAN", "starting_structure": "an ordered model of a disordered alloy, made by putting other elements into a structure from the Materials Project or the Crystallography Open Database and relaxing it with the learned potential PET-OMat", "slab": {"atoms": 64, "thickness_A": 10.9, "surface_cell": {"a": 6.86, "b": 12.01, "gamma": 90.0}}}, "ground_state": {"method": "r²SCAN", "program": "dft", "energy_above_hull_meV_per_atom": 37, "magnetic_order": "none"}, "notes_on_the_results": {"notes": ["Another cut of this face gives 1.79 J/m², as the mean of its two sides.", "Another cut of this face gives 1.85 J/m²."]}, "run_times": {"this_property": ["The learned potential PET-OMat, first guess at the structure, which DFT may not use (16 atoms): 13 s on 4 vCPUs (AMD EPYC).", "The learned potential PET-OMat, screening and relaxations of candidate slabs, 3 runs (at most 112 atoms): from 51 s (1 face) to 4.0 min (15 faces) on 16 vCPUs, summing to 5.8 min.", "r²SCAN relaxation in a fixed cell, 5 runs (cell with vacuum): from 31 s (32 atoms, 33 k-points, 5 steps) to 2.6 min (64 atoms, 18 k-points, 6 steps) on 16 vCPUs (AMD EPYC), summing to 6.9 min.", "r²SCAN single point, 9 runs: from 29 s (16 atoms, 960 k-points) to 2.3 min (64 atoms, 40 k-points, cell with vacuum) on 16 vCPUs (AMD EPYC), summing to 9.9 min.", "Together these used 6.1 vCPU-hours.", "These runs were for 5 cuts of its faces together."]}}